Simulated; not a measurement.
{"series": "The Ti adatom on TiAl (L10)", "what_changes": "the face", "about": "These values are gathered from the members' own records, and the series may have further members that aren't given here. A pair of members is compared in the methods that have both. The methods disagree on it if two put it in opposite orders, each by more than any stated margin, and it's otherwise too close to tell if one is within that margin. Signs are counted likewise. A percentage is null where the mean size is within the margin. Agreement between methods doesn't show that they're right.", "quantities": [{"quantity": "its migration barrier in the easiest direction, in eV", "methods_and_checks": ["Plane-wave DFT, on the structures of each member's meta-GGA, which began from a learned potential's search. PBEsol and RPBE are single points. A migration barrier is the highest saddle of the lowest route found on which the defect advances without end, over the lowest form that has the same atoms, which needn't lie on that route. The faces are bare and relaxed, and are ideal cuts unless a note says otherwise. A plane's energy here is the mean of an ideal cut's two sides, so a single face of another plane can be lower. This method missed its lab check. The main method differed from 11 measured barriers of a metal's own adatom, on faces of Al, Cu, Ir, Rh and W, by 22% on average (9 too high), and gave no value for 1 more. Our limit for passing is 20%. Vacancies, formation energies and compounds' faces are unchecked."], "members": [{"member": "(001)"}, {"member": "(100)"}, {"member": "(101)"}, {"member": "(110)"}, {"member": "(111)"}]}, {"quantity": "its activation energy in the easiest direction, with its effective formation from the bulk at the exact composition, in eV", "methods_and_checks": ["Plane-wave DFT, on the structures of each member's meta-GGA, which began from a learned potential's search. PBEsol and RPBE are single points. A migration barrier is the highest saddle of the lowest route found on which the defect advances without end, over the lowest form that has the same atoms, which needn't lie on that route. The faces are bare and relaxed, and are ideal cuts unless a note says otherwise. A plane's energy here is the mean of an ideal cut's two sides, so a single face of another plane can be lower. This method missed its lab check. The main method differed from 11 measured barriers of a metal's own adatom, on faces of Al, Cu, Ir, Rh and W, by 22% on average (9 too high), and gave no value for 1 more. Our limit for passing is 20%. Vacancies, formation energies and compounds' faces are unchecked."], "members": [{"member": "(001)"}, {"member": "(100)"}, {"member": "(101)"}, {"member": "(110)"}]}]}